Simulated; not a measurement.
{"series": "Crystals of M(nbd)(C5H5) (nbd is C1=CC2C=CC1C2; C5H5 is c1cc[cH-]c1)", "what_changes": "the metal M, or the crystal's form", "about": "These values are gathered from the members' own records, and the series may have further members that aren't given here. A pair of members is compared in the methods that have both. The methods disagree on it if two put it in opposite orders, each by more than any stated margin, and it's otherwise too close to tell if one is within that margin. Signs are counted likewise. A percentage is null where the mean size is within the margin. Agreement between methods doesn't show that they're right.", "quantities": [{"quantity": "the static energy of sublimation, in kJ/mol", "methods_and_checks": ["Plane-wave PAW DFT in VASP 6.6.1, at 520 eV, without spin–orbit coupling. rev-vdW-DF2 relaxed the crystal, with its cell and in its starting symmetry unless a mode at Γ proved clearly unstable, and the free molecule. r²SCAN-D4, r²SCAN+rVV10 and, in all but the dearest crystals, PBE0-D4 are single points on those structures. The compound is taken to stay this crystal and to evaporate whole: melting, other crystal forms, the loss of a ligand and decomposition weren't calculated, so a value doesn't show that it can be sublimed. In a check against measurements, rev-vdW-DF2 met our marks for enthalpies and temperatures, but missed our mark for changes between like compounds. They're mostly halides, carbonyls, cyclopentadienyls and β-diketonates, with no amide or alkoxide. Some vibrations, single points and gases' shapes were redone after its first scores. On 69 measured crystals the enthalpy's mean error was 13% in rev-vdW-DF2, 13% in r²SCAN-D4, 19% in r²SCAN+rVV10 and 11% in PBE0-D4, with biases of +8%, +3%, +17% and +3%. Part of that is the measurements', as two of one compound differ by 13% on average, in the 39 that have several. In rev-vdW-DF2 the change between 92 like pairs was off by 14 kJ/mol (81% of its mean size), with the right sign in 40 of the 53 changes of 10 kJ/mol or more. On 29, the kelvins at which a measured pressure is reached were off by 8%, 12%, 8% and 12%, in that order of methods, and the pressures by a mean 1.0, 1.6, 1.0 and 1.7 powers of ten. For the 16 metal-organics, hypothetical packings included, log10 of the calculated pressure over the measured one averaged +1.2, +1.9, +0.1 and +2.4, and 9 M(acac)3's entropies of sublimation were 12 to 20% too high, which r²SCAN+rVV10's high enthalpies offset. Hypothetical packings were off by 24% in 25 enthalpies and 15% in 6 temperatures, in rev-vdW-DF2. The worst temperature, ZrBr4's, was off by -44%."], "members": [{"member": "Co(nbd)(C5H5) in C2/c, COD 4348385", "rev-vdW-DF2": 88.2, "r²SCAN-D4": 80.2, "r²SCAN+rVV10": 92.6, "PBE0-D4": 78.6}, {"member": "Rh(nbd)(C5H5) in C2/c, hypothetical, packed as its analogue in COD 4348385", "rev-vdW-DF2": 93.0, "r²SCAN-D4": 88.0, "r²SCAN+rVV10": 98.6, "PBE0-D4": 88.2}, {"member": "Ir(nbd)(C5H5) in C2/c, hypothetical, packed as its analogue in COD 4348385", "rev-vdW-DF2": 96.1, "r²SCAN-D4": 89.9, "r²SCAN+rVV10": 101.1, "PBE0-D4": 91.1}], "agreement": {"margin": 2.0, "all methods": {"on_each_member's_sign": {"agree": 3, "disagree": 0}, "on_each_pair's_order": {"agree": 2, "disagree": 0, "too_close_to_tell": 1}}, "r²SCAN-D4 against rev-vdW-DF2": {"on_each_member's_sign": {"agree": 3, "disagree": 0}, "on_each_pair's_order": {"agree": 2, "disagree": 0, "too_close_to_tell": 1}, "mean_difference": -6.4, "mean_absolute_difference_as_percent_of_the_mean_size": 6.9, "mean_absolute_difference_in_changes_between_members_as_percent_of_their_mean_size": 38.0}, "r²SCAN+rVV10 against rev-vdW-DF2": {"on_each_member's_sign": {"agree": 3, "disagree": 0}, "on_each_pair's_order": {"agree": 3, "disagree": 0}, "mean_difference": 5.0, "mean_absolute_difference_as_percent_of_the_mean_size": 5.4, "mean_absolute_difference_in_changes_between_members_as_percent_of_their_mean_size": 15.2}, "PBE0-D4 against rev-vdW-DF2": {"on_each_member's_sign": {"agree": 3, "disagree": 0}, "on_each_pair's_order": {"agree": 3, "disagree": 0}, "mean_difference": -6.47, "mean_absolute_difference_as_percent_of_the_mean_size": 7.0, "mean_absolute_difference_in_changes_between_members_as_percent_of_their_mean_size": 60.8}}}]}